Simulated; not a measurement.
{"formula": "Y3CuGa3Ge2", "space_group": "P-62m", "property": "electric field gradients and quadrupole couplings", "method": {"name": "r²SCAN", "program": "dft", "known_error": "In our tests on 74 crystals, 83 quadrupole couplings of various elements lay typically 10% from the measured ones, and within 25% four times in five, though small ones can be far off."}, "notes": ["The gradients are for atoms at rest. Vzz is the tensor's principal value of largest size. A coupling is the size of eQVzz/h, for the isotope's tabulated quadrupole moment Q (Stone, IAEA, INDC(NDS)-0833, 2021)."], "caution": "Some of these results are doubtful; see the notes after them.", "values": {"sites": {"Y": {"Vzz_1e21_V_per_m2": 2.69, "asymmetry": 0.5}, "Cu": {"Vzz_1e21_V_per_m2": -2.27, "asymmetry": 0.0, "Vzz_axis": "along c", "isotope": "63Cu", "quadrupole_coupling_size_MHz": 12.1, "highest_NQR_line_MHz": 6.03}, "Ga": {"Vzz_1e21_V_per_m2": -4.85, "asymmetry": 0.53, "isotope": "69Ga", "quadrupole_coupling_size_MHz": 20.1, "highest_NQR_line_MHz": 10.5}, "Ge": {"Vzz_1e21_V_per_m2": -11.7, "asymmetry": 0.0, "isotope": "73Ge", "quadrupole_coupling_size_MHz": 55.6, "highest_NQR_line_MHz": 9.27}}}, "structure": {"cell": {"a": 7.021, "c": 4.131}, "sites": [["Y", "3f", 0.3988, 0, 0], ["Cu", "1a", 0, 0, 0], ["Ga", "3g", 0.7674, 0, 0.5], ["Ge", "2d", "1/3", "2/3", 0.5]], "relaxed_in": "r²SCAN", "starting_structure": "a calculated one from the Alexandria database"}, "ground_state": {"method": "r²SCAN", "program": "dft", "energy_above_hull_meV_per_atom": 59, "magnetic_order": "none"}, "notes_on_the_results": {"notes": ["By Löwdin's projections, Cu's d orbitals hold 9.68 electrons, and dxy + dx²−y² − (dxz + dyz)/2 − dz² is +0.01, with z along the axis of Vzz. These counts move charge from anions to cations, so they compare only between sites with like neighbours, and to about 0.03 electron. A positive imbalance makes Vzz more positive, but uneven p orbitals, which aren't counted, often outweigh it.", "At Y, Ga and Ge, a coarser mesh of k-points may change the gradient by up to a quarter, or by 0.04 × 10²¹ V/m² where it is small."]}, "run_times": {"this_property": ["r²SCAN single point with electric field gradients (9 atoms, 2,880 k-points): 21 s on 16 vCPUs (AMD EPYC).", "r²SCAN single point with electric field gradients (9 atoms, 1,296 k-points): 43 s on 4 vCPUs (AMD EPYC).", "r²SCAN single point (9 atoms, 588 k-points): 33 s on 4 vCPUs (AMD EPYC).", "Together these used 11 vCPU-minutes."]}}